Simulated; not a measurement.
{"formula": "HfPdGe", "space_group": "P2_1/m", "property": "surface energy and work function", "of": {"face": "(1 0 0)", "termination": "Hf, with Pd at 0.63 Å beneath it as cut"}, "method": {"name": "r²SCAN on a slab", "program": "dft", "known_error": "In our r²SCAN tests, work functions were 0.2 eV too low on average and up to 0.7 (37 faces of 16 crystals), and five elements' mean surface energies within 21% of measurement; compounds' are untested."}, "notes": ["The surface stress is rough: in our test on one face of a metal, it went from 0.8 to 1.9 N/m with the mesh and the thickness.", "The cut breaks 22.1 Hf–Pd (2.99 to 3.21 Å), 13.3 Hf–Ge (2.74 to 2.76 Å), 13.3 Hf–Hf (3.44 to 3.50 Å) and 4.4 Pd–Ge (2.50 Å) bonds per nm², for the two new faces together.", "The slab is bare and stoichiometric. A learned potential (PET-OMat) chose its cut and starting positions, from which r²SCAN relaxed it. A reconstruction may have been missed, and no other thickness was tried.", "The values leave out spin–orbit coupling."], "values": {"surface_energy_J_per_m2": 2.19, "work_function_eV": 3.52, "tensile_surface_stress_averaged_over_directions_N_per_m": 0.0, "outer_atoms_move_out_from_slab_middle_A": {"Hf": -0.31}}, "structure": {"cell": {"a": 6.674, "b": 3.942, "c": 11.473, "beta": 90.07}, "sites": [["Hf", "2e", 0.0304, 0.25, 0.2078], ["Hf", "2e", 0.533, 0.25, 0.122], ["Hf", "2e", 0.6619, 0.25, 0.4209], ["Pd", "2e", 0.0029, 0.25, 0.5911], ["Pd", "2e", 0.142, 0.25, 0.9587], ["Pd", "2e", 0.6275, 0.25, 0.7058], ["Ge", "2e", 0.2511, 0.25, 0.4158], ["Ge", "2e", 0.2615, 0.25, 0.75], ["Ge", "2e", 0.7493, 0.25, 0.9156]], "relaxed_in": "r²SCAN", "starting_structure": "a calculated one from the Materials Project", "slab": {"atoms": 36, "thickness_A": 13.3, "surface_cell": {"a": 3.94, "b": 11.47, "gamma": 90.0}}}, "ground_state": {"method": "r²SCAN", "program": "dft", "energy_above_hull_meV_per_atom": 0, "magnetic_order": "none"}, "run_times": {"this_property": ["The learned potential PET-OMat, first guess at the structure, which DFT may not use (18 atoms): 15 s on 4 vCPUs (AMD EPYC).", "The learned potential PET-OMat, screening and relaxations of candidate slabs, 3 runs (at most 112 atoms): from 35 s (1 face) to 3.9 min (15 faces) on 16 vCPUs (Intel Xeon), summing to 5.9 min.", "r²SCAN relaxation in a fixed cell, 4 runs (cell with vacuum): from 36 s (18 atoms, 60 k-points, 5 steps) to 4.4 min (90 atoms, 15 k-points, 5 steps) on 16 vCPUs, summing to 7.3 min.", "r²SCAN single point, 7 runs: from 33 s (18 atoms, 126 k-points, cell with vacuum) to 5.9 min (90 atoms, 28 k-points, cell with vacuum) on 16 vCPUs, summing to 13 min.", "Together these used 7.1 vCPU-hours.", "These runs were for 4 cuts of its faces together."]}}